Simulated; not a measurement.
{"formula": "Ni2HfTe3", "space_group": "P2_1/m", "property": "band gap", "method": {"name": "HSE06, without phonons or spin–orbit coupling", "program": "dft", "known_error": "In our tests HSE06 left no gap in two magnets that are measured to have one of about 1 eV or more."}, "notes": ["The calculation keeps the crystal's symmetry, so it could miss a gap that needs orbitals or charges to order, or atoms to pair."], "caution": "Some of these results are doubtful; see the notes after them.", "values": {"band_gap_eV": 0.0, "sizes_of_the_largest_moments_within_atomic_spheres_μB": {"Ni": 0.93}}, "structure": {"cell": {"a": 7.467, "b": 3.868, "c": 10.269, "beta": 105.91}, "sites": [["Ni", "2e", 0.0408, 0.25, 0.431], ["Ni", "2e", 0.5905, 0.25, 0.0886], ["Hf", "2e", 0.202, 0.25, 0.6984], ["Te", "2e", 0.582, 0.25, 0.8421], ["Te", "2e", 0.732, 0.25, 0.5067], ["Te", "2e", 0.9528, 0.25, 0.1651]], "relaxed_in": "r²SCAN+rVV10", "starting_structure": "a calculated one, made by putting other elements into a structure from the Materials Project or the Crystallography Open Database and relaxing it with the learned potential PET-OMat"}, "ground_state": {"method": "r²SCAN+rVV10", "program": "dft", "energy_above_hull_meV_per_atom": 60, "band_gap_eV": 0.0, "band_gap_with_spin_orbit_eV": 0.0, "magnetic_order": "ferromagnetic", "kind_of_order_is_decided_in_this_method": false}, "notes_on_the_results": {"notes": ["Neither spin has a gap at the Fermi level in HSE06.", "HSE06's run for the gap ends with other moments than the ground state's: the net moment per formula unit goes from 0.80 to 1.45 μB.", "The remaining notes are on the crystal's structure and ground state.", "The magnetic order is undecided, since the lowest states are too close to rank with confidence. DFT often gives a metal weak moments that the real one lacks, so this one's may not be real."]}, "run_times": {"this_property": ["HSE06 single point with band energies (12 atoms, 70 k-points, bands at 12 k-points, spin-polarised): 76 min on 16 vCPUs (AMD EPYC).", "HSE06 single point with band energies (12 atoms, 70 k-points, bands at 12 k-points, spin-polarised): 34 min on 32 vCPUs (AMD EPYC).", "PBEsol+U single point, 2 runs (12 atoms, 12 k-points, spin-polarised): 12 to 13 s each on 4 vCPUs (AMD EPYC).", "PBEsol+U search for the lowest filling of the orbitals (12 atoms, 12 k-points, spin-polarised, light settings): 31 s on 4 vCPUs (AMD EPYC).", "Together these used 38 vCPU-hours."]}}